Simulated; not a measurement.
{"formula": "Sr3CaMg8", "space_group": "R3m", "property": "Bader charges", "method": {"name": "r²SCAN, with Bader's analysis of the density", "program": "our DFT code", "known_error": "In our tests on over 100 crystals, our DFT code's and VASP's mean charges of an element differed by 0.01 e in the median, and by about 0.3 e at most, in perchlorates, where our DFT code's match a calculation with all the electrons."}, "notes": ["Sites are numbered by element in the order of the structure's list, and are given only where an element's atoms differ by 0.05 e or more.", "A Bader charge is not an oxidation state: in a salt it's usually smaller, and in an alloy it also counts how the atoms share the space.", "Our own script averages the atoms' charges, and gives any maximum of the density on a bond between two like atoms of a non-metal or metalloid to those atoms.", "Electrons between the atoms, as in an electride, count as an atom's unless the density has a maximum there."], "values": {"mean_charges_e": {"Sr": 1.18, "Ca": 1.25, "Mg": -0.6}, "charges_of_unlike_sites_e": {"Mg1": -0.65, "Mg2": -0.56, "Mg3": -0.6, "Mg4": -0.59}, "mean_basin_volumes_Å3": {"Sr": 24.4, "Ca": 19.1, "Mg": 34.5}}, "structure": {"cell": {"a": 6.383, "c": 31.292}, "sites": [["Sr", "3a", 0, 0, 0], ["Sr", "3a", 0, 0, 0.1256], ["Sr", "3a", 0, 0, 0.502], ["Ca", "3a", 0, 0, 0.6262], ["Mg", "3a", 0, 0, 0.3132], ["Mg", "3a", 0, 0, 0.8135], ["Mg", "9b", 0.1664, 0.8336, 0.8977], ["Mg", "9b", 0.1674, 0.8326, 0.3958]], "relaxed_in": "r²SCAN", "starting_structure": "a calculated one from the Alexandria database"}, "ground_state": {"method": "r²SCAN", "program": "our DFT code", "energy_above_hull_meV_per_atom": 7, "magnetic_order": "none"}, "run_times": {"this_property": ["Our DFT code, r²SCAN single point with Bader charges (12 atoms, 256 k-points): 38 s on 4 vCPUs (AMD EPYC)."]}}